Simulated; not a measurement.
{"formula": "Na3Ag3Sb2", "space_group": "R-3m", "property": "spin–orbit splittings at the band edges", "method": {"name": "r²SCAN with spin–orbit coupling", "program": "dft", "known_error": "In our tests on 11 semiconductors with no atom heavier than tellurium, r²SCAN's split-off energies were typically 5% under the measured ones (in Carrier and Wei, arXiv:cond-mat/0403409), while its gaps are usually too narrow, and its spin splittings have had only one test against measurement (Sakano et al., arXiv:1205.3005)."}, "notes": ["The bands, and so the gap, were made self-consistent with spin–orbit coupling, with no atom moved.", "The crystal has an inversion, which with time reversal keeps every level twofold, so no band's spins are split.", "Coordinates of k are in the reciprocal axes of the conventional cell.", "The remaining notes are on the crystal's structure and ground state.", "With spin–orbit coupling a gap in r²SCAN+rVV10 is usually too narrow, so it needn't be nearer the real one than the gap without."], "caution": "The crystal's structure or ground state is in some doubt; see the notes after the results.", "values": {"r²SCAN_gap_without_the_coupling_eV": 0.53, "r²SCAN_gap_with_the_coupling_eV": 0.38, "valence_top_at": "zone-boundary point k = (0, 0, 1.5)", "conduction_bottom_at": "Γ", "valence_spin_splitting_meV": 0, "valence_spin_splitting_coefficient_α_eV_Å": 0, "conduction_spin_splitting_meV": 0, "conduction_spin_splitting_coefficient_α_eV_Å": 0}, "structure": {"cell": {"a": 5.659, "c": 21.894}, "sites": [["Na", "3a", 0, 0, 0], ["Na", "6c", 0, 0, 0.4133], ["Ag", "9d", 0.5, 0, 0.5], ["Sb", "6c", 0, 0, 0.2667]], "relaxed_in": "r²SCAN+rVV10", "starting_structure": "a calculated one, made by putting other elements into a structure from the Materials Project or the Crystallography Open Database and relaxing it with the learned potential PET-OMat"}, "ground_state": {"method": "r²SCAN+rVV10", "program": "dft", "energy_above_hull_meV_per_atom": 19, "magnetic_order": "none"}, "notes_on_the_results": {"notes": ["Without the coupling, neither edge is a threefold level that lies clear of the other bands, so no split-off energy is given.", "The remaining notes are on the crystal's structure and ground state.", "In r²SCAN+rVV10, a gap as narrow as this crystal's is often half the real one, or less."]}, "run_times": {"this_property": ["r²SCAN single point, 2 runs (8 atoms): 6 s (4×4×4 k-mesh) and 10 s (196 k-points) on 4 vCPUs (Intel Xeon).", "r²SCAN single point with band energies, 6 runs (8 atoms, 196 k-points): from 13 s to 36 s (both of those: bands at 12 k-points) on 4 vCPUs (Intel Xeon), summing to 2.3 min.", "r²SCAN+SOC single point with band energies (8 atoms, 108 k-points, with a search for the band edges over many further k-points): 18 s on 16 vCPUs (Intel Xeon).", "Together these used 15 vCPU-minutes."]}}